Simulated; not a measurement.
{"formula": "Ba2CaTeO6", "space_group": "Fm-3m", "property": "point defect", "of": {"defect": "N on O's site"}, "method": {"name": "DD-RSH-CAM supercell at one k-point, with the atoms held where r²SCAN left them after a search in PBEsol, and corrected for its size", "program": "VASP 6.6.1, with our DFT code for the band gap and the permittivities, and pydefect 0.10.1 for the correction", "known_error": "Four deep acceptors' levels were 0.4 to 1.2 eV deeper than measured."}, "notes": ["Charges from +1 to −1 were calculated, in a supercell of 60 atoms whose images lie 10.3 Å apart. There, at one mean-value k-point, away from Γ, VASP relaxed nine defect structures with PBEsol, and then, with r²SCAN, the best at each charge that the defect held. A relaxation stops, often at its first step in the second functional, once it is predicted to gain under 4 meV more in the first or 8 meV in the second, and that gain is counted. One that runs out of steps may have up to 50 meV left. The size correction (after Kumagai and Oba) uses a static permittivity of 17.1.", "VASP then ran DD-RSH-CAM on three of the defect's structures and on the perfect cell, with the atoms held. Those are the states that were stable in r²SCAN or might become so, and the hybrid hasn't tested any other charge. The valence-band top is the perfect cell's highest level, moved by r²SCAN's step from its k-point to the true top, and the gap of 6.9 eV is DD-RSH-CAM's by our DFT code. These values leave out spin–orbit coupling, which hardly changes the ground state's gap. DD-RSH-CAM's share of exact exchange falls from 100% at short range to 27% at long range, which is the inverse of the crystal's electronic permittivity, and is half way between at 0.3 Å.", "Each charge's spin was chosen at a k-point that splits degenerate levels, and in PBEsol unless another came close there, so a higher one may be the true one. Only the nearest neighbours are listed, so longer bonds may be left out.", "In our tests on nine oxides of Zn, Cd or main-group metals, DD-RSH-CAM's gap was always wider than the measured one, by 0.7 eV on average. So this gap may be too wide, and levels may lie nearer one edge or both than is given.", "The remaining notes are on the crystal's structure and ground state.", "The gap in r²SCAN is typically 20 to 30% too narrow, by our tests."], "values": {"host_band_gap_eV": 6.89, "stable_charges": [1, 0, -1], "transition_levels": [{"charges": "+1/0", "above_valence_band_eV": 2.53, "below_conduction_band_eV": 4.36}, {"charges": "0/-1", "above_valence_band_eV": 3.6, "below_conduction_band_eV": 3.29}]}, "structure": {"cell": {"a": 8.409}, "sites": [["Ba", "8c", 0.25, 0.25, 0.25], ["Ca", "4a", 0, 0, 0], ["Te", "4b", 0.5, 0.5, 0.5], ["O", "24e", 0.2705, 0, 0]], "relaxed_in": "r²SCAN", "starting_structure": "a calculated one from the Materials Project"}, "ground_state": {"method": "r²SCAN", "program": "our DFT code", "energy_above_hull_meV_per_atom": 0, "magnetic_order": "none"}, "notes_on_the_results": {"notes": ["As the Fermi level rises through the gap, the defect's charge goes from +1 to 0, then −1. (+1/0) lies 2.53 eV above the valence-band top and 4.36 eV below the conduction-band bottom. (0/−1) lies 3.60 eV above the valence-band top and 3.29 eV below the conduction-band bottom.", "Counting from the valence-band top, the study from r²SCAN's energies, in HSE06's gap of 5.2 eV, has (+1/0) at 1.33 eV; (0/−1) at 2.35 eV. That puts (+1/0) 3.89 eV and (0/−1) 2.87 eV below HSE06's conduction-band bottom.", "At a charge of −1, it has 1 Te at 1.91 Å and 1 Ca at 2.26 Å, where O had 1 Te at 1.93 Å and 1 Ca at 2.27 Å. At a charge of 0, with one unpaired electron and 79% of the atoms' spin on one N, it has 1 Te at 1.98 Å and 1 Ca at 2.34 Å, where O had 1 Te at 1.93 Å and 1 Ca at 2.27 Å. At a charge of +1, with two unpaired electrons and 80% of the atoms' spin on one N, it has 1 Te at 2.03 Å and 1 Ca at 2.40 Å, where O had 1 Te at 1.93 Å and 1 Ca at 2.27 Å."]}, "run_times": {"this_property": ["Our DFT code, r²SCAN DFPT permittivity and Born charges with their ground state (10 atoms, 4×4×4 k-mesh, further k-points of its own for the field's response): 14 s on 4 vCPUs (Intel Xeon 6975P-C).", "Our DFT code, RPA@r²SCAN dielectric matrix at one q-point with its ground state (10 atoms, 4 k-points, 1,334 empty bands, 150 eV screening cutoff): 6 s on 16 vCPUs (AMD EPYC).", "Our DFT code, DD-RSH-CAM single point (10 atoms, 4×4×4 k-mesh): 17 s on 16 vCPUs (Intel Xeon).", "Our DFT code, DD-RSH-CAM's screened stand-in single point with band energies (10 atoms, 4×4×4 k-mesh, bands at 1 k-point): 13 s on 16 vCPUs (AMD EPYC).", "Our DFT code, HSE06 single point with band energies (10 atoms, 4×4×4 k-mesh, bands at 1 k-point): 30 s on 16 vCPUs (AMD EPYC).", "Our DFT code, r²SCAN single point with band energies (10 atoms, 5×5×5 k-mesh, bands at 4 k-points): 4 s on 4 vCPUs (AMD EPYC).", "Our DFT code, r²SCAN DFPT Γ-point phonons, permittivity and Born charges with their ground state (10 atoms, 4×4×4 k-mesh, further k-points of its own for the field's response): 63 s on 4 vCPUs (Intel Xeon Platinum 8488C).", "pydefect, finite-size charge corrections, 11 runs: 2 to 3 s each on 4 vCPUs, summing to 24 s.", "Its runs, timed or not, include those on the perfect crystal, and the semilocal search for the defect's structures."]}}